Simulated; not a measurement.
{"series": "Responses to fields and strains: Hf0.5Zr0.5O2 with n Gd on cation sites and n Ta on cation sites, in a cell of 32 formula units, stress-free", "what_changes": "the number n", "about": "These values are gathered from the members' own records, and the series may have further members that aren't given here. A pair of members is compared in the methods that have both. The methods disagree on it if two put it in opposite orders, each by more than any stated margin, and it's otherwise too close to tell if one is within that margin. Signs are counted likewise. A percentage is null where the mean size is within the margin. Agreement between methods doesn't show that they're right.", "quantities": [{"quantity": "the polar phase's mean static permittivity", "methods_and_checks": ["DFT, for one domain at 0 K, from structures that the learned potential PET-MAD proposed. Each functional has its own relaxations. Against measurements, the static permittivity of stress-free cells in r²SCAN+rVV10 had errors of −31 to +145% (8 values) in HfO2 and its alloys and −11 to +27% (6 values) in ZrO2 and its alloys."], "members": [{"member": "n = 0 (Hf16Zr16O64)", "r²SCAN+rVV10": 22.9, "r²SCAN": 23.6, "PBEsol": 24.2, "LDA": 22.7, "HSE06": 22.7}, {"member": "n = 1 (Hf15Zr15GdTaO64)", "r²SCAN+rVV10": 23.3, "r²SCAN": 24.1, "PBEsol": 24.6, "LDA": 23.1, "HSE06": 23.2}, {"member": "n = 2 (Hf14Zr14Gd2Ta2O64)", "r²SCAN+rVV10": 23.7, "r²SCAN": 24.6, "PBEsol": 25.0, "LDA": 23.5, "HSE06": 23.6}, {"member": "n = 4 (Hf12Zr12Gd4Ta4O64)", "r²SCAN+rVV10": 24.7, "r²SCAN": 26.0, "PBEsol": 26.1, "LDA": 24.3, "HSE06": 25.3}], "agreement": {"margin": 0.2, "all methods": {"on_each_member's_sign": {"agree": 4, "disagree": 0}, "on_each_pair's_order": {"agree": 6, "disagree": 0}}, "r²SCAN against r²SCAN+rVV10": {"on_each_member's_sign": {"agree": 4, "disagree": 0}, "on_each_pair's_order": {"agree": 6, "disagree": 0}, "mean_difference": 0.925, "mean_absolute_difference_as_percent_of_the_mean_size": 3.9, "mean_absolute_difference_in_changes_between_members_as_percent_of_their_mean_size": 32.8}, "PBEsol against r²SCAN+rVV10": {"on_each_member's_sign": {"agree": 4, "disagree": 0}, "on_each_pair's_order": {"agree": 6, "disagree": 0}, "mean_difference": 1.33, "mean_absolute_difference_as_percent_of_the_mean_size": 5.6, "mean_absolute_difference_in_changes_between_members_as_percent_of_their_mean_size": 5.2}, "LDA against r²SCAN+rVV10": {"on_each_member's_sign": {"agree": 4, "disagree": 0}, "on_each_pair's_order": {"agree": 6, "disagree": 0}, "mean_difference": -0.25, "mean_absolute_difference_as_percent_of_the_mean_size": 1.1, "mean_absolute_difference_in_changes_between_members_as_percent_of_their_mean_size": 10.3}, "HSE06 against r²SCAN+rVV10": {"on_each_member's_sign": {"agree": 4, "disagree": 0}, "on_each_pair's_order": {"agree": 6, "disagree": 0}, "mean_difference": 0.05, "mean_absolute_difference_as_percent_of_the_mean_size": 1.1, "mean_absolute_difference_in_changes_between_members_as_percent_of_their_mean_size": 41.4}}}, {"quantity": "the polar phase's e33, in C/m²", "methods_and_checks": ["DFT, for one domain at 0 K, from structures that the learned potential PET-MAD proposed. Each functional has its own relaxations. Signs are for an axis along the polarisation, as counted from the fluorite structure. This quantity wasn't checked against measurements in HfO2 or ZrO2."], "members": [{"member": "n = 0 (Hf16Zr16O64)", "r²SCAN+rVV10": -1.52, "r²SCAN": -1.37, "PBEsol": -1.44, "LDA": -1.61, "HSE06": -1.35}, {"member": "n = 1 (Hf15Zr15GdTaO64)", "r²SCAN+rVV10": -1.59, "r²SCAN": -1.45, "PBEsol": -1.49, "LDA": -1.66, "HSE06": -1.41}, {"member": "n = 2 (Hf14Zr14Gd2Ta2O64)", "r²SCAN+rVV10": -1.6, "r²SCAN": -1.46, "PBEsol": -1.49, "LDA": -1.67, "HSE06": -1.41}, {"member": "n = 4 (Hf12Zr12Gd4Ta4O64)", "r²SCAN+rVV10": -1.87, "r²SCAN": -1.8, "PBEsol": -1.7, "LDA": -1.87, "HSE06": -1.79}], "agreement": {"margin": 0.015, "all methods": {"on_each_member's_sign": {"agree": 4, "disagree": 0}, "on_each_pair's_order": {"agree": 5, "disagree": 0, "too_close_to_tell": 1}}, "r²SCAN against r²SCAN+rVV10": {"on_each_member's_sign": {"agree": 4, "disagree": 0}, "on_each_pair's_order": {"agree": 5, "disagree": 0, "too_close_to_tell": 1}, "mean_difference": 0.125, "mean_absolute_difference_as_percent_of_the_mean_size": 7.6, "mean_absolute_difference_in_changes_between_members_as_percent_of_their_mean_size": 22.6}, "PBEsol against r²SCAN+rVV10": {"on_each_member's_sign": {"agree": 4, "disagree": 0}, "on_each_pair's_order": {"agree": 5, "disagree": 0, "too_close_to_tell": 1}, "mean_difference": 0.115, "mean_absolute_difference_as_percent_of_the_mean_size": 7.0, "mean_absolute_difference_in_changes_between_members_as_percent_of_their_mean_size": 26.4}, "LDA against r²SCAN+rVV10": {"on_each_member's_sign": {"agree": 4, "disagree": 0}, "on_each_pair's_order": {"agree": 5, "disagree": 0, "too_close_to_tell": 1}, "mean_difference": -0.0575, "mean_absolute_difference_as_percent_of_the_mean_size": 3.5, "mean_absolute_difference_in_changes_between_members_as_percent_of_their_mean_size": 25.5}, "HSE06 against r²SCAN+rVV10": {"on_each_member's_sign": {"agree": 4, "disagree": 0}, "on_each_pair's_order": {"agree": 5, "disagree": 0, "too_close_to_tell": 1}, "mean_difference": 0.155, "mean_absolute_difference_as_percent_of_the_mean_size": 9.4, "mean_absolute_difference_in_changes_between_members_as_percent_of_their_mean_size": 32.1}}}, {"quantity": "the polar phase's d33 with its plane clamped, in pm/V", "methods_and_checks": ["DFT, for one domain at 0 K, from structures that the learned potential PET-MAD proposed. Each functional has its own relaxations. Signs are for an axis along the polarisation, as counted from the fluorite structure. This quantity wasn't checked against measurements in HfO2 or ZrO2."], "members": [{"member": "n = 0 (Hf16Zr16O64)", "r²SCAN+rVV10": -3.88, "r²SCAN": -3.48, "PBEsol": -3.82, "LDA": -4.16, "HSE06": -3.32}, {"member": "n = 1 (Hf15Zr15GdTaO64)", "r²SCAN+rVV10": -4.18, "r²SCAN": -3.78, "PBEsol": -4.06, "LDA": -4.41, "HSE06": -3.57}, {"member": "n = 2 (Hf14Zr14Gd2Ta2O64)", "r²SCAN+rVV10": -4.34, "r²SCAN": -3.91, "PBEsol": -4.17, "LDA": -4.53, "HSE06": -3.63}, {"member": "n = 4 (Hf12Zr12Gd4Ta4O64)", "r²SCAN+rVV10": -5.27, "r²SCAN": -5.06, "PBEsol": -4.9, "LDA": -5.27, "HSE06": -4.91}], "agreement": {"margin": 0.05, "all methods": {"on_each_member's_sign": {"agree": 4, "disagree": 0}, "on_each_pair's_order": {"agree": 6, "disagree": 0}}, "r²SCAN against r²SCAN+rVV10": {"on_each_member's_sign": {"agree": 4, "disagree": 0}, "on_each_pair's_order": {"agree": 6, "disagree": 0}, "mean_difference": 0.36, "mean_absolute_difference_as_percent_of_the_mean_size": 8.1, "mean_absolute_difference_in_changes_between_members_as_percent_of_their_mean_size": 15.2}, "PBEsol against r²SCAN+rVV10": {"on_each_member's_sign": {"agree": 4, "disagree": 0}, "on_each_pair's_order": {"agree": 6, "disagree": 0}, "mean_difference": 0.18, "mean_absolute_difference_as_percent_of_the_mean_size": 4.1, "mean_absolute_difference_in_changes_between_members_as_percent_of_their_mean_size": 22.6}, "LDA against r²SCAN+rVV10": {"on_each_member's_sign": {"agree": 4, "disagree": 0}, "on_each_pair's_order": {"agree": 6, "disagree": 0}, "mean_difference": -0.175, "mean_absolute_difference_as_percent_of_the_mean_size": 4.0, "mean_absolute_difference_in_changes_between_members_as_percent_of_their_mean_size": 20.3}, "HSE06 against r²SCAN+rVV10": {"on_each_member's_sign": {"agree": 4, "disagree": 0}, "on_each_pair's_order": {"agree": 6, "disagree": 0}, "mean_difference": 0.56, "mean_absolute_difference_as_percent_of_the_mean_size": 12.7, "mean_absolute_difference_in_changes_between_members_as_percent_of_their_mean_size": 25.4}}}, {"quantity": "the tetragonal phase's mean static permittivity", "methods_and_checks": ["DFT, for one domain at 0 K, from structures that the learned potential PET-MAD proposed. Each functional has its own relaxations. Against measurements, the static permittivity of stress-free cells in r²SCAN+rVV10 had errors of −31 to +145% (8 values) in HfO2 and its alloys and −11 to +27% (6 values) in ZrO2 and its alloys."], "members": [{"member": "n = 0 (Hf16Zr16O64)", "r²SCAN+rVV10": 60.2, "r²SCAN": 77.3, "PBEsol": 63.4, "LDA": 46.2, "HSE06": 62.9}, {"member": "n = 1 (Hf15Zr15GdTaO64)", "note": "Its own record lists a doubt. In r²SCAN+rVV10 the tetragonal cell would deform if it were wholly free, so its permittivity is only that of a held cell. The other methods weren't tested for that.", "PBEsol": 85.5, "LDA": 51.9, "HSE06": 83.7}, {"member": "n = 2 (Hf14Zr14Gd2Ta2O64)", "note": "In r²SCAN and HSE06 the tetragonal cell has distorted with the cell's own period, and only 57 to 68% of the Hf and Zr that could have eight bonds keep them. That can halve its permittivity. The other methods are in a less distorted form. The tetragonal phase's ions don't respond linearly to fields of ±1 MV/cm in r²SCAN+rVV10, so its linear values may hold only for much smaller ones.", "r²SCAN+rVV10": 52.6, "r²SCAN": 54.4, "PBEsol": 57.7, "LDA": 46.5, "HSE06": 43.9}, {"member": "n = 4 (Hf12Zr12Gd4Ta4O64)", "note": "In r²SCAN+rVV10, r²SCAN, PBEsol and HSE06 the tetragonal cell has distorted with the cell's own period, and only 71 to 79% of the Hf and Zr that could have eight bonds keep them. That can halve its permittivity.", "r²SCAN+rVV10": 38.5, "r²SCAN": 47.4, "PBEsol": 39.5, "LDA": 34.3, "HSE06": 46.0}]}, {"quantity": "the monoclinic phase's mean static permittivity", "methods_and_checks": ["DFT, for one domain at 0 K, from structures that the learned potential PET-MAD proposed. Each functional has its own relaxations. Against measurements, the static permittivity of stress-free cells in r²SCAN+rVV10 had errors of −31 to +145% (8 values) in HfO2 and its alloys and −11 to +27% (6 values) in ZrO2 and its alloys."], "members": [{"member": "n = 0 (Hf16Zr16O64)", "r²SCAN+rVV10": 18.5, "r²SCAN": 18.8, "PBEsol": 19.4, "LDA": 18.5, "HSE06": 18.1}, {"member": "n = 1 (Hf15Zr15GdTaO64)", "r²SCAN+rVV10": 18.8, "r²SCAN": 19.2, "PBEsol": 19.7, "LDA": 18.7, "HSE06": 18.4}, {"member": "n = 2 (Hf14Zr14Gd2Ta2O64)", "r²SCAN+rVV10": 19.2, "r²SCAN": 19.6, "PBEsol": 20.1, "LDA": 19.0, "HSE06": 18.9}, {"member": "n = 4 (Hf12Zr12Gd4Ta4O64)", "r²SCAN+rVV10": 19.7, "r²SCAN": 20.2, "PBEsol": 20.6, "LDA": 19.5, "HSE06": 19.4}], "agreement": {"margin": 0.2, "all methods": {"on_each_member's_sign": {"agree": 4, "disagree": 0}, "on_each_pair's_order": {"agree": 5, "disagree": 0, "too_close_to_tell": 1}}, "r²SCAN against r²SCAN+rVV10": {"on_each_member's_sign": {"agree": 4, "disagree": 0}, "on_each_pair's_order": {"agree": 6, "disagree": 0}, "mean_difference": 0.4, "mean_absolute_difference_as_percent_of_the_mean_size": 2.1, "mean_absolute_difference_in_changes_between_members_as_percent_of_their_mean_size": 15.0}, "PBEsol against r²SCAN+rVV10": {"on_each_member's_sign": {"agree": 4, "disagree": 0}, "on_each_pair's_order": {"agree": 6, "disagree": 0}, "mean_difference": 0.9, "mean_absolute_difference_as_percent_of_the_mean_size": 4.7, "mean_absolute_difference_in_changes_between_members_as_percent_of_their_mean_size": 0.0}, "LDA against r²SCAN+rVV10": {"on_each_member's_sign": {"agree": 4, "disagree": 0}, "on_each_pair's_order": {"agree": 5, "disagree": 0, "too_close_to_tell": 1}, "mean_difference": -0.125, "mean_absolute_difference_as_percent_of_the_mean_size": 0.7, "mean_absolute_difference_in_changes_between_members_as_percent_of_their_mean_size": 17.5}, "HSE06 against r²SCAN+rVV10": {"on_each_member's_sign": {"agree": 4, "disagree": 0}, "on_each_pair's_order": {"agree": 6, "disagree": 0}, "mean_difference": -0.35, "mean_absolute_difference_as_percent_of_the_mean_size": 1.8, "mean_absolute_difference_in_changes_between_members_as_percent_of_their_mean_size": 10.0}}}]}